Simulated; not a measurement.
{"material": "Pm-3m NdB₆(111) on P6₃mc MoN(11-20)", "family": "joints between two conductors", "design": {"substrate": "MoN", "film": "NdB6", "fit": 1}, "method": "One abrupt interface between two stoichiometric slabs in vacuum, at 0 K, with the film strained to the substrate. Indices are on the axes of each space group's standard setting. Each crystal was relaxed beforehand in r²SCAN+rVV10 in VASP. The learned potential PET-MAD ranked its faces and endings, and with D3 chose the arrangement, and but for magnetic metals and some other magnets set the film's thinning and inner displacements and each slab's far face, which DFT holds as they are. r²SCAN+rVV10 in our DFT code (PAW, 480 eV, dipole correction) relaxed up to 6 Å on each side of the interface, and the same atoms of each slab alone, for up to three pairs of endings. The values are those of the pair with the highest work of separation less the cost of its two cuts, which is the potential's less what the bare slabs gain in DFT.", "check_against_measurements": {"summary": "The works were compared with published values for 30 pairs. The 6 pairs of solid elements, whose values rest on estimated surface energies, were 0.27 J/m² off (root mean square), but the 24 of a metal on a carbide, nitride or boride, mostly measured as liquid drops and then raised by 28% (the median by which the solid metals' calculated surface energies exceed their liquids' measured surface tensions), were 1.3 J/m² too high on average, and their differences hardly beat predicting none (1.15 against 1.26 J/m²). The work functions of 41 faces, nearly all of elements, were 0.31 eV off, and 0.11 eV too low on average. Works between other compounds, and the distance, are unchecked. About a fifth of the library was added after this comparison: most of its magnets, ordered alloys and semimetals, every crystal of over 24 atoms, and those with Pr, Nd or a noble gas.", "properties": {"work of separation": {"bar": "missed, with an error in a change of 1.18 J/m², against a bar of 0.45 and 1.44 for predicting no change", "least_change_taken_as_resolved": "1.45 J/m²"}, "contact potential": {"bar": "missed, with an error in a change of 0.41 eV, against a bar of 0.30 and 0.82 for predicting no change", "least_change_taken_as_resolved": "0.45 eV"}}}, "warnings": ["The 4f electrons of Nd are held in the core, as for a trivalent atom, by pslibrary's PAW files with an added f projector that was set by agreement with VASP.", "Nothing tests how far the two crystals would react in time, or whether this interface could be grown. Other faces, endings or oxygen contents can give very different values."], "substrate": {"formula": "MoN", "space_group": "P6_3mc", "lattice_lengths_A": [5.733, 5.733, 5.637], "face": "(11-20)", "cells_in_the_ending": 1, "outer_planes_before_relaxing": "Mo₄N₄, Mo₄N₄ at 1.5 Å, Mo₄N₄ at 3.0 Å", "on_the_relaxed_bare_face": "each element's outermost atom lies at a depth of 0.0 Å for N and 0.1 Å for Mo", "bare_work_function_eV": 4.12}, "film": {"formula": "NdB6", "space_group": "Pm-3m", "lattice_lengths_A": [4.124, 4.124, 4.124], "face": "(111)", "cells_in_the_ending": 1, "outer_planes_before_relaxing": "B₃, Nd at 0.5 Å, B₃ at 1.0 Å, B₃ at 2.4 Å", "on_the_relaxed_bare_face": "each element's outermost atom lies at a depth of 0.0 Å for B and 0.6 Å for Nd", "note": "The lattice lengths are the unstrained crystal's, and the bare levels the strained film's.", "bare_work_function_eV": 4.18}, "fit": "2 cells of NdB₆(111) on 1 of MoN(11-20), with [10-1] along [0001], in 56.0 Å² and 150 atoms; the film is strained by −1.7% and −3.4% in the plane and +1.9% along its normal", "values": {"work_of_separation_J_per_m2": 2.77, "shortest_distance_across_A": 1.52, "contact_potential_eV": 0.06}, "standard_errors": {}, "definitions": {"work_of_separation_J_per_m2": "The energy to part the interface into two relaxed slabs, with the film still strained.", "shortest_distance_across_A": "The shortest distance between an atom of the substrate and one of the film.", "contact_potential_eV": "The film's work function less the substrate's, on the bare faces that join."}, "search": ["the learned potential PET-MAD, with D3's dispersion, relaxed 32 placings of 3 pairs of endings, and has a work of separation of 2.79 J/m² for this one", "MoN ends, before relaxing and in one cell of its face, in Mo₄N₄, Mo₄N₄ at 1.5 Å, Mo₄N₄ at 3.0 Å", "NdB₆ ends, before relaxing and in one cell of its face, in B₃, Nd at 0.5 Å, B₃ at 1.0 Å, B₃ at 2.4 Å", "the potential has no spin, and was given La in place of Nd"], "other_endings": ["in the same DFT with MoN ending in Mo₄N₄, Mo₄N₄ at 1.4 Å, Mo₄N₄ at 2.9 Å, which ranks 0.10 J/m² behind: contact potential +0.03 eV and work of separation 2.70 J/m², with a bare work function of 4.14 eV for MoN and B–N nearest across (its joined cell's furthest atom, of B, moved 0.50 Å)", "in the same DFT with MoN ending in Mo₂N₂, Mo₄N₄ at 1.5 Å, Mo₄N₄ at 3.0 Å (the cut goes through a plane of Mo₄N₄, and leaves it partly filled, with Mo₂N₂), which ranks 0.67 J/m² behind: contact potential −0.13 eV and work of separation 2.20 J/m², with a bare work function of 4.31 eV for MoN and B–N nearest across (its joined cell's furthest atom, of Nd, moved 0.79 Å)"], "bonding": "shortest distance across 1.52 Å (B–N, the film's atom first); contacts within 1.17 times their covalent radii and 0.7 Å of both atoms' shortest: B–N 1.8 per nm² at 1.52 Å, B–Mo 12.5 per nm² at 2.05–2.64 Å, Nd–N 3.6 per nm² at 2.40–2.48 Å", "structure": {"cell_A": [[5.637, 0.0, 0.0], [0.0, 9.93, 0.0], [0.0, 0.0, 38.4]], "symbols": "Mo Mo Mo Mo N N N N Mo Mo N N N N Mo Mo Mo Mo Mo Mo N N N N Mo Mo N N N N Mo Mo Mo Mo Mo Mo N N N N Mo Mo N N N N Mo Mo Mo Mo Mo Mo N N N N Mo Mo N N N N Mo Mo Mo Mo Mo Mo N N N N Mo Mo N N N N Mo Mo B B B Nd B B B B B B Nd B B B B B B Nd B B B B B B Nd B B B B B B Nd B B B B B B Nd B B B B B B Nd B B B B B B Nd B B B B B B Nd B B B B B B Nd B B B", "substrate_atoms": 80, "positions_from_the_learned_potential_A": [[2.81, 4.91, 6.72], [5.63, 5.02, 6.72], [5.63, 9.92, 6.74], [2.82, 0.0, 6.74], [1.37, 8.41, 6.51], [4.19, 1.51, 6.51], [1.42, 3.44, 6.51], [4.24, 6.48, 6.51], [2.83, 7.45, 7.61], [0.01, 2.47, 7.6], [4.28, 4.1, 7.93], [1.46, 5.82, 7.93], [4.22, 9.06, 7.94], [1.4, 0.86, 7.94], [2.82, 2.51, 7.98], [0.0, 7.42, 7.98], [2.83, 0.03, 9.39], [0.01, 9.9, 9.38], [5.63, 5.07, 9.38], [2.81, 4.86, 9.38], [1.28, 3.29, 9.32], [4.1, 6.63, 9.33], [1.48, 8.26, 9.32], [4.3, 1.67, 9.33], [2.82, 2.52, 10.64], [5.64, 7.41, 10.64], [4.27, 9.11, 10.8], [1.45, 0.82, 10.8], [4.26, 4.14, 10.78], [1.44, 5.79, 10.78], [2.82, 7.51, 10.88], [5.64, 2.42, 10.88], [2.79, 4.97, 12.22], [5.61, 4.97, 12.22], [0.01, 0.13, 12.22], [2.83, 9.8, 12.22], [1.28, 8.28, 12.22], [4.1, 1.66, 12.22], [1.46, 3.31, 12.22], [4.27, 6.62, 12.22], [2.83, 7.51, 13.54], [0.01, 2.42, 13.54], [4.27, 4.14, 13.66], [1.46, 5.79, 13.66], [4.27, 9.1, 13.66], [1.46, 0.83, 13.66], [2.83, 2.55, 13.77], [0.01, 7.38, 13.77], [2.83, 9.88, 15.12], [0.02, 0.04, 15.1], [5.64, 5.11, 15.09], [2.82, 4.83, 15.09], [1.27, 3.31, 15.06], [4.09, 6.62, 15.07], [1.43, 8.28, 15.07], [4.25, 1.64, 15.05], [2.82, 2.54, 16.37], [5.63, 7.37, 16.4], [4.3, 9.09, 16.51], [1.48, 0.83, 16.52], [4.29, 4.12, 16.49], [1.47, 5.8, 16.51], [2.8, 7.56, 16.55], [5.63, 2.36, 16.54], [2.81, 4.94, 17.97], [5.6, 4.97, 18.04], [0.01, 0.12, 17.96], [2.84, 9.77, 17.94], [1.28, 8.27, 17.97], [4.09, 1.63, 17.9], [1.4, 3.33, 17.89], [4.23, 6.6, 17.92], [2.81, 7.42, 19.19], [0.03, 2.44, 19.19], [4.27, 4.01, 19.21], [1.42, 5.88, 19.29], [4.28, 9.11, 19.22], [1.56, 0.86, 19.33], [2.81, 2.62, 19.31], [5.5, 7.38, 19.43], [3.88, 0.14, 31.89], [1.86, 6.49, 31.89], [5.48, 0.15, 31.89], [4.68, 7.21, 31.45], [2.7, 9.36, 31.07], [1.86, 7.89, 31.08], [1.02, 9.36, 31.08], [1.01, 8.37, 29.6], [1.86, 9.86, 29.6], [2.71, 8.37, 29.6], [1.86, 5.55, 29.08], [5.54, 7.7, 28.58], [4.68, 6.2, 28.59], [3.82, 7.7, 28.58], [3.82, 6.7, 27.14], [4.68, 8.2, 27.14], [5.54, 6.7, 27.14], [1.86, 8.85, 26.61], [2.72, 6.05, 26.11], [4.67, 9.49, 26.09], [1.0, 6.06, 26.1], [3.83, 0.1, 24.63], [1.88, 6.58, 24.67], [5.55, 0.08, 24.67], [4.68, 7.18, 24.08], [2.72, 9.42, 23.55], [1.91, 7.91, 23.65], [1.02, 9.41, 23.61], [0.97, 8.33, 22.27], [1.79, 9.84, 22.06], [2.67, 8.36, 22.11], [4.6, 0.38, 21.53], [5.45, 7.53, 21.52], [4.61, 6.12, 21.28], [3.81, 7.52, 21.25], [1.07, 5.11, 31.89], [4.68, 1.53, 31.89], [2.66, 5.11, 31.89], [1.86, 2.25, 31.45], [5.52, 4.39, 31.07], [4.68, 2.92, 31.08], [3.84, 4.39, 31.08], [3.83, 3.4, 29.6], [4.68, 4.89, 29.6], [5.53, 3.4, 29.6], [4.68, 0.58, 29.08], [2.72, 2.74, 28.58], [1.86, 1.24, 28.59], [1.0, 2.74, 28.58], [1.0, 1.73, 27.14], [1.86, 3.24, 27.14], [2.72, 1.73, 27.14], [4.68, 3.89, 26.61], [5.54, 1.06, 26.13], [1.85, 4.55, 26.11], [3.81, 1.06, 26.11], [1.01, 5.07, 24.66], [4.71, 1.58, 24.72], [2.72, 5.05, 24.69], [1.86, 2.23, 24.13], [5.54, 4.38, 23.65], [4.73, 2.86, 23.72], [3.83, 4.35, 23.69], [3.81, 3.24, 22.34], [4.62, 4.76, 22.19], [5.52, 3.33, 22.21], [1.8, 5.44, 21.72], [2.65, 2.62, 21.41], [1.67, 1.14, 20.82], [1.05, 2.77, 21.16]], "relaxed_positions_A": [[2.81, 4.91, 6.72], [5.63, 5.02, 6.72], [5.63, 9.92, 6.74], [2.82, 0.0, 6.74], [1.37, 8.41, 6.51], [4.19, 1.51, 6.51], [1.42, 3.44, 6.51], [4.24, 6.48, 6.51], [2.83, 7.45, 7.61], [0.01, 2.47, 7.6], [4.28, 4.1, 7.93], [1.46, 5.82, 7.93], [4.22, 9.06, 7.94], [1.4, 0.86, 7.94], [2.82, 2.51, 7.98], [0.0, 7.42, 7.98], [2.83, 0.03, 9.39], [0.01, 9.9, 9.38], [5.63, 5.07, 9.38], [2.81, 4.86, 9.38], [1.28, 3.29, 9.32], [4.1, 6.63, 9.33], [1.48, 8.26, 9.32], [4.3, 1.67, 9.33], [2.82, 2.52, 10.64], [5.64, 7.41, 10.64], [4.27, 9.11, 10.8], [1.45, 0.82, 10.8], [4.26, 4.14, 10.78], [1.44, 5.79, 10.78], [2.82, 7.51, 10.88], [5.64, 2.42, 10.88], [2.79, 4.97, 12.22], [5.61, 4.97, 12.22], [0.01, 0.13, 12.22], [2.83, 9.8, 12.22], [1.28, 8.28, 12.22], [4.1, 1.66, 12.22], [1.46, 3.31, 12.22], [4.27, 6.62, 12.22], [2.83, 7.51, 13.54], [0.01, 2.42, 13.54], [4.27, 4.14, 13.66], [1.46, 5.79, 13.66], [4.27, 9.1, 13.66], [1.46, 0.83, 13.66], [2.83, 2.55, 13.77], [0.01, 7.38, 13.77], [2.79, 9.97, 15.11], [-0.02, -0.05, 15.1], [5.65, 5.1, 15.08], [2.83, 4.84, 15.11], [1.29, 3.31, 15.08], [4.1, 6.62, 15.08], [1.48, 8.27, 15.08], [4.29, 1.64, 15.07], [2.83, 2.47, 16.38], [5.64, 7.43, 16.38], [4.26, 9.09, 16.5], [1.45, 0.84, 16.51], [4.26, 4.13, 16.51], [1.4, 5.8, 16.52], [2.81, 7.52, 16.61], [5.65, 2.4, 16.6], [2.76, 5.04, 17.92], [5.58, 4.88, 18.02], [-0.0, 0.11, 17.93], [2.84, 9.84, 17.86], [1.3, 8.28, 18.0], [4.11, 1.63, 17.93], [1.44, 3.32, 17.91], [4.27, 6.59, 17.92], [2.78, 7.34, 19.19], [0.01, 2.48, 19.21], [4.18, 4.02, 19.22], [1.39, 5.86, 19.32], [4.29, 9.14, 19.25], [1.51, 0.84, 19.31], [2.82, 2.61, 19.39], [5.45, 7.4, 19.5], [3.79, 0.02, 31.91], [1.76, 6.37, 31.91], [5.38, 0.02, 31.91], [4.58, 7.09, 31.48], [2.61, 9.23, 31.1], [1.76, 7.76, 31.1], [0.92, 9.23, 31.1], [0.91, 8.24, 29.62], [1.76, 9.73, 29.62], [2.62, 8.24, 29.62], [1.77, 5.42, 29.11], [5.44, 7.58, 28.6], [4.58, 6.07, 28.61], [3.72, 7.58, 28.6], [3.72, 6.57, 27.17], [4.58, 8.07, 27.16], [5.44, 6.57, 27.17], [1.76, 8.72, 26.63], [2.63, 5.92, 26.14], [4.58, 9.35, 26.11], [0.9, 5.93, 26.13], [3.73, -0.03, 24.66], [1.78, 6.45, 24.71], [5.46, -0.03, 24.69], [4.57, 7.06, 24.06], [2.64, 9.28, 23.58], [1.8, 7.76, 23.69], [0.92, 9.28, 23.62], [0.88, 8.16, 22.29], [1.72, 9.68, 22.05], [2.59, 8.18, 22.17], [4.52, 0.19, 21.51], [5.35, 7.35, 21.55], [4.5, 5.94, 21.21], [3.7, 7.34, 21.28], [0.97, 4.98, 31.91], [4.58, 1.4, 31.91], [2.56, 4.99, 31.91], [1.76, 2.12, 31.48], [5.43, 4.27, 31.1], [4.58, 2.8, 31.1], [3.74, 4.27, 31.1], [3.73, 3.28, 29.62], [4.58, 4.76, 29.62], [5.43, 3.28, 29.62], [4.59, 0.45, 29.11], [2.63, 2.61, 28.6], [1.76, 1.11, 28.61], [0.9, 2.61, 28.6], [0.91, 1.61, 27.17], [1.76, 3.11, 27.16], [2.62, 1.61, 27.17], [4.58, 3.76, 26.63], [5.45, 0.93, 26.15], [1.76, 4.41, 26.13], [3.72, 0.93, 26.14], [0.9, 4.94, 24.69], [4.61, 1.46, 24.76], [2.62, 4.92, 24.7], [1.77, 2.13, 24.1], [5.44, 4.26, 23.66], [4.63, 2.75, 23.76], [3.71, 4.22, 23.68], [3.73, 3.09, 22.33], [4.54, 4.62, 22.17], [5.45, 3.18, 22.26], [1.68, 5.3, 21.64], [2.58, 2.34, 21.47], [1.62, 0.96, 20.82], [0.96, 2.54, 21.26]], "largest_force_eV_per_A": 0.076}, "run_times": ["structure search with the learned potential PET-MAD and D3 (150 atoms): 399 s on 16 vCPUs (Intel Xeon).", "r²SCAN+rVV10 relaxation of a slab in our DFT code, 7 runs (70 to 150 atoms): 63 to 1,537 s each on 16 vCPUs (Intel Xeon).", "r²SCAN+rVV10 single point of a slab in our DFT code, 7 runs (70 to 150 atoms): 61 to 397 s each on 16 vCPUs (AMD EPYC, Intel Xeon)."]}